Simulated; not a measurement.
{"reaction": "Ag(hfac) → Ag + hfac", "what": "Loss of hfac from (hexafluoroacetylacetonato)silver as a radical, in the gas", "ligands": {"hfac": "hexafluoroacetylacetonato"}, "about": "Each species is calculated as one uncharged molecule in vacuum, in its lowest form found, whatever its form in a real solid, liquid or vapour. Molecules are chosen to fill series, and some have never been made.", "series": ["Loss of hfac from M(hfac) as a radical, in the gas", "Loss of X from AgX as a radical, in the gas"], "method": {"program": "The DFT code, in Gaussian basis sets, with all electrons and scalar relativity (X2C).", "structures": "Shapes, conformers and spins were searched with the learned potential OrbMol-v2. The lowest few of each spin were then relaxed in PBE0-D3(BJ), which also gave the harmonic vibrations. That used x2c-TZVPPall on C and H, and the energies' basis on other atoms.", "energies": "Single points on those structures, each with a search for lower electronic states, in x2c-TZVPPall (quadruple zeta from K on) with added diffuse functions, and with no counterpoise correction. Open shells are unrestricted, and so is a singlet where that lowers it. Each species has the spin that is lowest in ωB97M-V, which is the main method. ωB97M(2) is a double hybrid. Its second-order term can fail badly for a partly filled d shell, above all in the first row.", "CCSD(T)": "On restricted Hartree–Fock orbitals, in x2c-TZVPPall, plus MP2's change on going to x2c-QZVPPall with added diffuse functions. Hf to Hg instead have cc-pwCVTZ-PP and cc-pwCVQZ-PP, with core potentials. The valence is correlated, with any shells just under it, and the rest is frozen. It isn't extrapolated to a complete basis.", "thermal_terms": "An ideal gas at 1 bar, of rigid rotors with PBE0-D3(BJ)'s unscaled harmonic vibrations. The entropy of modes under about 100 cm⁻¹ is damped by Grimme's formula. Only one conformer counts, so entropies and free energies of floppy molecules are rough. All the methods share these terms, and the spin–orbit shift.", "charges_and_bond_orders": "Intrinsic charges and spin populations come from the DFT code's own form of intrinsic atomic orbitals, and bond orders are Wiberg–Mayer indices in similar orbitals.", "spin_orbit_coupling": "Its shift is that of self-consistent two-component PBE0, in a triple-zeta basis with spin–orbit core potentials on heavy atoms. A light degenerate radical has its first-order lowering instead, and a free F, Cl or Br atom has its hydride's shift plus that lowering (an atom's from the DFT code's built-in PBE atom)."}, "check_against_measurements": "This reaction counts as unchecked, as the check had too few cases like it. On 30 measured transition metals' bond enthalpies (nearly all to F, Cl or methyl, and none of them to Zr or Hf), ωB97M-V is off by a mean of 18 kJ/mol (4.8%), and passes the marks that were set beforehand.", "check_of_the_search": "Of 139 random reactions that were searched again, with 2.5 times the effort and other random starts, 0 of 263 species and 2 of 32 saddles came out over 4 kJ/mol lower. The largest fall in a barrier was 41 kJ/mol (13%). The reaction enthalpies moved by a mean of 0.1 kJ/mol (0.04%). That leaves out 1 whose repeat hadn't ended.", "products_less_reactants": {"enthalpy_at_298_K_kJ_per_mol": {"ωB97M-V": 295.6, "PBE0-D3(BJ)": 270.4, "r²SCAN-D4": 277.7, "ωB97M(2)": 288.6, "CCSD(T)": 282.4}, "agreement": "The 5 values agree on its sign. They span 25 kJ/mol, or 9% of ωB97M-V's.", "its_parts_kJ_per_mol": {"ωB97M-V electronic energy": 300.2, "spin–orbit shift": 0.5, "PBE0-D3(BJ) zero-point energy": -7.3, "heating to 298 K": 2.2}, "PBE0-D3(BJ)_entropy_at_298_K_J_per_mol_K": 144, "ωB97M-V_Gibbs_energy_at_1_bar_kJ_per_mol": {"298 K": 253, "500 K": 222, "700 K": 192}, "D3(BJ)_dispersion's_part_of_PBE0's_value_kJ_per_mol": 8.1}, "the_broken_bond_in_PBE0-D3(BJ)": {"ligand": "hfac", "binds": "by 2 of its 2 possible donor atoms", "distances_Å": {"Ag–O": [2.201, 2.201]}, "sum_of_those_bonds'_orders": 0.43, "ligand's_intrinsic_charge_e": -0.78, "ligand's_Bader_charge_e": -0.75, "electronic_energy_to_part_the_unrelaxed_fragments_kJ_per_mol": 307, "their_relaxation_afterwards_kJ_per_mol": {"the rest": 0, "the ligand": -33}}, "ceilings_on_the_rate": {"method": "A rough ceiling, as no path was searched: the equilibrium constant, times the rate at which the two products would rejoin if every collision of hard spheres 5 Å across did so, and at most kT/h. A barrier to rejoining, a change of spin or the need to line up makes the real rate lower, perhaps by powers of ten. It's the forward rate alone, in the high-pressure limit, so a small molecule at a reactor's pressure can be far slower, and a surface far faster. The rates aren't checked against measurements, and an error of 10 kJ/mol changes one 8-fold at 300 °C. The methods share their entropies, whose error can be tenfold too, and isn't in the spread.", "200 °C": {"log10_of_the_rate_per_s": {"ωB97M-V": -15.3, "PBE0-D3(BJ)": -12.5, "r²SCAN-D4": -13.3, "ωB97M(2)": -14.6, "CCSD(T)": -13.9}, "spread_across_methods_in_powers_of_ten": 2.8, "in_ωB97M-V": {"set_by": "the products' parting", "ΔH_kJ_per_mol": 296, "log10_of_the_prefactor_of_exp(−ΔH/RT)_per_s": 17.3}}, "300 °C": {"log10_of_the_rate_per_s": {"ωB97M-V": -9.6, "PBE0-D3(BJ)": -7.3, "r²SCAN-D4": -8.0, "ωB97M(2)": -9.0, "CCSD(T)": -8.4}, "spread_across_methods_in_powers_of_ten": 2.3, "in_ωB97M-V": {"set_by": "the products' parting", "ΔH_kJ_per_mol": 296, "log10_of_the_prefactor_of_exp(−ΔH/RT)_per_s": 17.3}}, "400 °C": {"log10_of_the_rate_per_s": {"ωB97M-V": -5.6, "PBE0-D3(BJ)": -3.7, "r²SCAN-D4": -4.2, "ωB97M(2)": -5.1, "CCSD(T)": -4.6}, "spread_across_methods_in_powers_of_ten": 2.0, "in_ωB97M-V": {"set_by": "the products' parting", "ΔH_kJ_per_mol": 296, "log10_of_the_prefactor_of_exp(−ΔH/RT)_per_s": 17.3}}}, "species": [{"species": "Ag(hfac)", "name": "(hexafluoroacetylacetonato)silver", "formula": "C5HAgF6O2", "spin": "singlet", "spins_tried": ["singlet", "triplet"], "starts_relaxed": {"by the learned potential": 30, "by DFT, until clearly higher": 5}, "in_PBE0-D3(BJ)": {"bonds_to_the_centre": [{"ligand": "hfac", "count": 1, "binds": "by 2 of its 2 possible donor atoms", "distances_Å": {"Ag–O": [2.201, 2.201]}, "sum_of_those_bonds'_orders": 0.43, "ligand's_intrinsic_charge_e": -0.78}], "angles_degrees": {"O–Ag–O": [90]}, "centre's_charge_e": {"intrinsic": 0.79, "Bader": 0.75}, "dipole_moment_D": 4.75, "highest_filled_level_eV": -7.44, "orbital_gap_eV": 4.45, "zero_point_energy_kJ_per_mol": 174.4, "entropy_at_298_K_J_per_mol_K": 490, "strongest_harmonic_infrared_bands_[cm⁻¹,km/mol]": [[1191, 674], [1233, 418], [1286, 344], [1548, 425], [1709, 413]], "atoms_Å": "Ag 0.000 0.000 0.000; F 0.811 1.097 5.278; C 1.409 0.657 4.170; F 1.887 -0.562 4.426; F 2.444 1.461 3.922; C 0.475 0.608 2.939; O 1.060 0.189 1.920; C -0.845 1.024 3.128; C -1.854 1.063 2.161; C -3.243 1.563 2.616; F -4.158 0.613 2.410; F -3.295 1.901 3.906; F -3.596 2.635 1.904; O -1.836 0.755 0.952; H -1.114 1.347 4.119"}}, {"species": "Ag", "name": "silver atom", "formula": "Ag", "spin": "doublet", "⟨S²⟩_in_ωB97M-V": 0.75, "in_PBE0-D3(BJ)": {"centre's_intrinsic_spin_population": 1.0, "dipole_moment_D": 0.0, "highest_filled_level_eV": -5.29, "orbital_gap_eV": 2.48, "zero_point_energy_kJ_per_mol": 0.0, "entropy_at_298_K_J_per_mol_K": 173, "atoms_Å": "Ag 0.000 0.000 0.000"}}, {"species": "hfac", "name": "the neutral radical of the hexafluoroacetylacetonato ligand", "formula": "C5HF6O2", "smiles": "[O]C(=CC(=O)C(F)(F)F)C(F)(F)F", "spin": "doublet", "⟨S²⟩_in_ωB97M-V": 0.775}], "run_times": ["search over shapes, conformers and spins, with the learned potential OrbMol-v2, 2 runs (14 to 15 atoms): 67 to 72 s each on 4 vCPUs (AMD EPYC).", "PBE0-D3(BJ) relaxations and vibrations, in the DFT code, 2 runs (14 to 15 atoms): 222 to 1,056 s each on 8 vCPUs (AMD EPYC).", "single points in four functionals, with PBE0's charges and bond orders, in the DFT code, 2 runs (14 to 15 atoms): 73 to 303 s each on 8 vCPUs (AMD EPYC).", "PBE0-D3(BJ) relaxations and vibrations, in the DFT code (1 atoms): 11 s on 4 vCPUs (AMD EPYC).", "single points in four functionals, with PBE0's charges and bond orders, in the DFT code (1 atoms): 19 s on 4 vCPUs (AMD EPYC).", "PBE0 single points without and with spin–orbit coupling, in the DFT code, 2 runs (14 to 15 atoms): 24 to 154 s each on 8 vCPUs (AMD EPYC).", "CCSD(T) in a triple-zeta basis, and MP2 in a quadruple-zeta one, in the DFT code (15 atoms): 37 s on one H200.", "PBE0 single points without and with spin–orbit coupling, in the DFT code (1 atoms): 4 s on 4 vCPUs (AMD EPYC).", "CCSD(T) in a triple-zeta basis, and MP2 in a quadruple-zeta one, in the DFT code (1 atoms): 6 s on 4 vCPUs (AMD EPYC).", "CCSD(T) in a triple-zeta basis, and MP2 in a quadruple-zeta one, in the DFT code (14 atoms): 47 s on one H100.", "PBE0-D3(BJ) single points of the two unrelaxed fragments, in the DFT code (14 atoms): 21 s on 8 vCPUs (AMD EPYC)."]}